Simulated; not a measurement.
{"formula": "EuFe2Si2", "space_group": "I4/mmm", "property": "magnetic ordering temperature, exchange couplings and magnons", "method": {"name": "r²SCAN+U (U = 5.4 eV on Eu) linear response, with a classical Monte Carlo", "program": "The DFT code and UppASD 6.0.2"}, "notes": ["These values belong to the calculated collinear order, which may well not be the real one, and another order would have others.", "The spins are turned slightly, with all the electrons free to relax, and the energy is mapped on E = −Σ J e·e over pairs of unit vectors, so a positive J favours parallel spins.", "The model leaves out anisotropy, which can hold a collinear order against a small gain.", "The Curie–Weiss temperature is much rougher than an ordering temperature, and can have the wrong sign where couplings compete.", "A coupling's neighbours are the number of such pairs that an atom of its first site has, on average.", "The remaining notes are on the crystal's structure and ground state.", "r²SCAN puts Eu's filled 4f levels too high, which narrows the gap of a compound of divalent Eu or closes it, and its volume can be 5% too small. It also binds trivalent Eu too weakly, by about 0.6 eV for each Eu atom beyond its usual error, in our test against measurement. r²SCAN puts the magnetic metals Cr, Fe and Co too low in energy beside many of their compounds, so one that has been made can seem unstable, most of all where that element is among its competing phases.", "r²SCAN can give a metal moments that are too large, or that the real one lacks, and can choose the wrong order."], "caution": "Some of these results are doubtful; see the notes after them.", "values": {"neel_temperature_K": null, "mean_field_temperature_K": null, "curie_weiss_temperature_K": 49, "model_keeps_the_order": false, "magnon_bandwidth_meV": null, "mean_spins_with_what_they_induce_μB": {"Eu": 7.11, "Fe": 2.32}, "chief_couplings": [{"pair": "Fe–Fe", "distance_Å": 2.8, "neighbours": 2, "spins": "parallel", "J_meV": 57.0}, {"pair": "Fe–Fe", "distance_Å": 2.8, "neighbours": 2, "spins": "opposed", "J_meV": -36.9}, {"pair": "Fe–Fe", "distance_Å": 3.95, "neighbours": 2, "spins": "opposed", "J_meV": 14.2}, {"pair": "Fe–Fe", "distance_Å": 3.95, "neighbours": 2, "spins": "parallel", "J_meV": -3.9}, {"pair": "Fe–Fe", "distance_Å": 5.59, "neighbours": 4, "spins": "opposed", "J_meV": -6.6}, {"pair": "Fe–Fe", "distance_Å": 6.25, "neighbours": 2, "spins": "parallel", "J_meV": 6.4}, {"pair": "Fe–Fe", "distance_Å": 6.25, "neighbours": 6, "spins": "67% opposed", "J_meV": 4.1}, {"pair": "Fe–Fe", "distance_Å": 8.39, "neighbours": 2, "spins": "opposed", "J_meV": -5.1}, {"pair": "Fe–Fe", "distance_Å": 8.39, "neighbours": 2, "spins": "parallel", "J_meV": -0.7}, {"pair": "Eu–Fe", "distance_Å": 3.27, "neighbours": 2, "spins": "parallel", "J_meV": -3.1}, {"pair": "Eu–Fe", "distance_Å": 3.27, "neighbours": 4, "spins": "opposed", "J_meV": -1.5}, {"pair": "Eu–Fe", "distance_Å": 3.27, "neighbours": 2, "spins": "opposed", "J_meV": 1.0}, {"pair": "Eu–Fe", "distance_Å": 5.13, "neighbours": 4, "spins": "parallel", "J_meV": 2.1}, {"pair": "Eu–Fe", "distance_Å": 5.13, "neighbours": 4, "spins": "parallel", "J_meV": 0.7}, {"pair": "Eu–Fe", "distance_Å": 5.13, "neighbours": 8, "spins": "half opposed", "J_meV": 0.0}, {"pair": "Eu–Eu", "distance_Å": 3.95, "neighbours": 2, "spins": "parallel", "J_meV": 0.17}, {"pair": "Eu–Eu", "distance_Å": 3.95, "neighbours": 2, "spins": "opposed", "J_meV": 0.01}]}, "structure": {"cell": {"a": 3.953, "c": 10.437}, "sites": [["Eu", "2a", 0, 0, 0], ["Fe", "4d", 0, 0.5, 0.25], ["Si", "4e", 0, 0, 0.3778]], "relaxed_in": "r²SCAN", "starting_structure": "a calculated one from the Materials Project"}, "ground_state": {"method": "r²SCAN", "program": "dft", "energy_above_hull_meV_per_atom": 32, "magnetic_order": "antiferromagnetic", "kind_of_order_is_decided_in_this_method": false}, "notes_on_the_results": {"notes": ["Europium's couplings are weak, so they can be sensitive to the PAW data, to the U, and to the orbitals on which that acts, which here are orthogonalised pseudo-atomic ones.", "In this calculation it is a metal.", "All of one atom's couplings add up to: Eu −1.53, Fe +199 meV. In such a sum each counts as positive where it favours this order. The model fades them out between 12 and 24 Å, and each sum is of the faded ones, though the chief couplings are given whole. Pairs that the crystal's symmetry relates have different couplings in this order, which no Heisenberg model on a rigid lattice would give. One cause may be that the order strains the cell, so that the pairs' lengths differ from those listed by up to 0.21 Å. The couplings are therefore averaged, and then add up to: Eu +4.31, Fe +39.3 meV. In the model, parallel spins lie 0.86 meV per spin above this order, with the structure held.", "Cooled in UppASD, the model ends in a spiral or canted state, 9.9 meV per spin below this order. That gain is 41.8% of the cooled state's energy. In that state the Fe–Fe pairs at 2.80 Å that are opposed in this order have a mean cosine of +0.90, and the Fe–Fe pairs at 5.59 Å that are opposed in this order have a mean cosine of +0.62. That is for the averaged couplings. With those that were calculated, a small turn lowers this order's energy.", "In a classical Monte Carlo (UppASD) the cooled state orders at 157 K, against 256 K in mean field. Since that state isn't the collinear order that was calculated, neither of its temperatures is given as a value. Couplings from small turns may not hold so far from the calculated order, so they suggest only that turning some spins would lower it.", "The response is on a k-mesh of 675 points, with a smearing of 0.1 eV.", "A metal's distant couplings converge slowly. In our test on 142 metals of up to 16 atoms, by the force theorem, a k-mesh 1.5 times as fine, with the couplings faded out by 36 Å, changed the mean-field temperature by a median 1%. It changed those stiffnesses and magnon speeds that we would give as values by a median 3%, and one in ten by over 14%, and it reversed the order's stability against small turns in 9 of the metals.", "The remaining notes are on the crystal's structure and ground state.", "The magnetic order is undecided, since the lowest states are too close to rank with confidence.", "In its magnetic order, a distortion strains the crystal by up to 1.6% and shifts atoms by up to 0.09 Å, which is averaged out in the structure that is given."]}, "run_times": {"this_property": ["r²SCAN+U single point (10 atoms, 120 k-points, spin-polarised, light settings): 14 s on 4 vCPUs (AMD EPYC).", "r²SCAN+U single point with exchange couplings (10 atoms, 675 k-points, spin-polarised): 12 min on 16 vCPUs (Intel Xeon).", "UppASD, classical Heisenberg Monte Carlo temperature scan with the model's ground state (6 spins and 6,382 couplings per cell, supercells of some thousands of spins): 11 min on 4 vCPUs (AMD EPYC).", "Together these used 3.8 vCPU-hours."]}}